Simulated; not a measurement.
{"formula": "C13H21NO4S", "space_group": "C2", "property": "orbital make-up of the electronic states", "method": {"name": "r²SCAN+rVV10, with Löwdin's projections of the states", "program": "our DFT code", "known_error": "In our tests on 61 crystals, our DFT code and VASP agreed within 0.05 eV on a centre and 1 point on a share nine times in ten, but another choice of orbitals often changes a share by 10 to 60% of itself, and typically moves a centre by 0.1 eV, or by 0.3 for an early metal's d and 0.7 for a metal's p."}, "notes": ["Our DFT code projects the states on free atoms' orbitals, made orthogonal by Löwdin's method, and our own script averages over energy, so counts and shares are approximate.", "A shell's centre is the mean energy of the middle 80% of its filled states, over all its element's atoms, and its marks are the means around their 10% and 90% points. Its count includes its share of the bonds, so a formally empty shell has one too.", "Energies are from the valence-band top, and states are counted down to −12 eV. A shell may have gaps between its marks, so its centre is a mean and needn't be a level. Weight in a distant band can pull a mark far out, and the centre too.", "The shares of the highest filled and the lowest empty state are means over any states that are degenerate with them. Those within 0.3 eV can differ, since a flatter band nearby can outweigh that state.", "The remaining notes are on the crystal's structure and ground state.", "In a crystal of molecules, the gap in r²SCAN+rVV10 was typically 35 to 45% narrower than by G₀W₀ in our tests."], "caution": "Some of these results are doubtful; see the notes after them.", "structure": {"cell": {"a": 16.325, "b": 7.455, "c": 11.299, "beta": 115.22}, "sites": [["C", "4c", 0.0005, 0.0035, 0.2823], ["C", "4c", 0.0089, 0.9789, 0.1543], ["C", "4c", 0.0727, 0.1337, 0.3684], ["C", "4c", 0.1074, 0.5, 0.7729], ["C", "4c", 0.1583, 0.7371, 0.6085], ["C", "4c", 0.1653, 0.5407, 0.5676], ["C", "4c", 0.1732, 0.0536, 0.2739], ["C", "4c", 0.1832, 0.2431, 0.2212], ["C", "4c", 0.205, 0.5447, 0.7986], ["C", "4c", 0.2171, 0.738, 0.7584], ["C", "4c", 0.2345, 0.4601, 0.6956], ["C", "4c", 0.2374, 0.9948, 0.0585], ["C", "4c", 0.2493, 0.2592, 0.6989], ["H", "4c", 0.0103, 0.1006, 0.905], ["H", "4c", 0.0091, 0.8748, 0.3324], ["H", "4c", 0.0333, 0.8693, 0.9042], ["H", "4c", 0.0668, 0.0556, 0.7375], ["H", "4c", 0.0618, 0.2677, 0.3238], ["H", "4c", 0.0567, 0.5328, 0.6753], ["H", "4c", 0.0734, 0.146, 0.4652], ["H", "4c", 0.0895, 0.5728, 0.8422], ["H", "4c", 0.0883, 0.7736, 0.5849], ["H", "4c", 0.1014, 0.3572, 0.7905], ["H", "4c", 0.1008, 0.4702, 0.5348], ["H", "4c", 0.1122, 0.3988, 0.0758], ["H", "4c", 0.1662, 0.0256, 0.0246], ["H", "4c", 0.1745, 0.3443, 0.2852], ["H", "4c", 0.1833, 0.8325, 0.5582], ["H", "4c", 0.1869, 0.5308, 0.4895], ["H", "4c", 0.2009, 0.845, 0.811], ["H", "4c", 0.2118, 0.1836, 0.7425], ["H", "4c", 0.2364, 0.2039, 0.603], ["H", "4c", 0.2364, 0.5663, 1.0024], ["H", "4c", 0.2449, 0.8518, 0.0443], ["O", "4c", 0.0895, 0.6297, 0.2704], ["O", "4c", 0.1188, 0.2702, 0.0912], ["O", "4c", 0.117, 0.6484, 0.0747], ["O", "4c", 0.1611, 0.0699, 0.3915], ["N", "4c", 0.1037, 0.94, 0.1803], ["S", "4c", 0.1322, 0.7252, 0.2005]], "relaxed_in": "r²SCAN+rVV10", "starting_structure": "a measured one from the Crystallography Open Database"}, "values": {"filled_shells": {"C 2p": {"electrons_per_atom": 2.9, "centre_eV": -4.4, "lower_mark_eV": -8.5, "upper_mark_eV": -1.6}, "H 1s": {"electrons_per_atom": 0.7, "centre_eV": -4.99, "lower_mark_eV": -10.3, "upper_mark_eV": -1.9}, "O 2p": {"electrons_per_atom": 4.7, "centre_eV": -3.41, "lower_mark_eV": -7.4, "upper_mark_eV": -0.5}, "N 2p": {"electrons_per_atom": 3.6, "centre_eV": -4.35, "lower_mark_eV": -10.6, "upper_mark_eV": -0.1}, "S 3p": {"electrons_per_atom": 1.6, "centre_eV": -6.74, "lower_mark_eV": -9.7, "upper_mark_eV": -3.9}}, "shares_within_0.3_eV_of_the_valence_band_top_percent": {"O 2p": 47, "N 2p": 24, "C 2p": 21, "H 1s": 5, "the rest": 3}, "shares_within_0.3_eV_of_the_conduction_band_bottom_percent": {"H 1s": 38, "C 2p": 16, "S 3p": 3, "O 2p": 2, "N 2p": 1, "the rest": 40}, "shares_of_the_highest_filled_state_percent": {"O 2p": 60, "C 2p": 27, "H 1s": 6, "N 2p": 4, "the rest": 3}, "shares_of_the_lowest_empty_state_percent": {"H 1s": 34, "C 2p": 18, "S 3p": 5, "O 2p": 4, "N 2p": 1, "the rest": 39}}, "ground_state": {"method": "r²SCAN+rVV10", "program": "our DFT code", "energy_above_hull_meV_per_atom": 177, "magnetic_order": "none"}, "notes_on_the_results": {"notes": ["What a shell has below the lowest energy that is counted, as in the 2s bands of N, O and F, is left out, so its count can be short. That limit may run through a band here, so the marks and centres of H 1s and N 2p may depend on it.", "The rest of the states lies in shells that aren't named, such as most elements' outer s, or in no orbital, as between the atoms. At the conduction-band bottom it is so large that the named shells are a poor description.", "The remaining notes are on the crystal's structure and ground state.", "Its volume ends 5% smaller than in the measured structure from which it began. The calculation leaves out thermal and zero-point expansion."]}, "run_times": {"this_property": ["Our DFT code, r²SCAN+rVV10 single point with density of states (80 atoms, 48 k-points, 486-point k-mesh for the density of states): 7.8 min on 16 vCPUs (Intel Xeon)."]}}